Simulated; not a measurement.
{"formula": "Sr2CaTi3O9", "space_group": "Fmm2", "property": "Bader charges", "method": {"name": "r²SCAN, with Bader's analysis of the density", "program": "our DFT code", "known_error": "In our tests on over 100 crystals, our DFT code's and VASP's mean charges of an element differed by 0.01 e in the median, and by about 0.3 e at most, in perchlorates, where our DFT code's match a calculation with all the electrons."}, "notes": ["A Bader charge is not an oxidation state: in a salt it's usually smaller, and in an alloy it also counts how the atoms share the space.", "Our own script averages the atoms' charges, and gives any maximum of the density on a bond between two like atoms of a non-metal or metalloid to those atoms.", "The remaining notes are on the crystal's structure and ground state.", "The gap in r²SCAN is typically 20 to 30% too narrow, by our tests."], "structure": {"cell": {"a": 7.729, "b": 23.17, "c": 7.829}, "sites": [["Sr", "4a", 0, 0, -0.0012], ["Sr", "4a", 0, 0, 0.5], ["Sr", "8c", 0, 0.1676, 0.0068], ["Ca", "8c", 0, 0.1663, 0.5092], ["Ti", "8b", 0.25, 0.25, 0.2598], ["Ti", "16e", 0.2492, 0.0844, 0.7555], ["O", "8b", 0.25, 0.25, 0.0036], ["O", "8c", 0, 0.073, 0.7412], ["O", "8c", 0, 0.0967, 0.2682], ["O", "8c", 0, 0.236, 0.264], ["O", "8d", 0.2187, 0, 0.2501], ["O", "16e", 0.2087, 0.1672, 0.7435], ["O", "16e", 0.2388, 0.0844, 1.0005]], "relaxed_in": "r²SCAN", "starting_structure": "a calculated one from the Alexandria database"}, "values": {"mean_charges_e": {"Sr": 1.62, "Ca": 1.63, "Ti": 2.34, "O": -1.32}, "mean_basin_volumes_Å3": {"Sr": 15.1, "Ca": 12.0, "Ti": 6.7, "O": 12.6}}, "ground_state": {"method": "r²SCAN", "program": "our DFT code", "energy_above_hull_meV_per_atom": 13, "magnetic_order": "none"}, "run_times": {"this_property": ["Our DFT code, r²SCAN single point with Bader charges (30 atoms, 135 k-points): 23 s on 16 vCPUs (AMD EPYC)."]}}